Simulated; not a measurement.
{"formula": "CsPO2S", "space_group": "P2_1/c", "property": "electric field gradients and quadrupole couplings", "method": {"name": "r²SCAN", "program": "dft", "known_error": "In our tests on 74 crystals, 83 quadrupole couplings of various elements lay typically 10% from the measured ones, and within 25% four times in five, though small ones can be far off."}, "notes": ["The gradients are for atoms at rest. Vzz is the tensor's principal value of largest size. A coupling is the size of eQVzz/h, for the isotope's tabulated quadrupole moment Q (Stone, IAEA, INDC(NDS)-0833, 2021). A site's number counts its element's sites in the structure's order.", "The remaining notes are on the crystal's structure and ground state.", "The gap in r²SCAN is typically 20 to 30% too narrow, by our tests."], "structure": {"cell": {"a": 13.327, "b": 8.395, "c": 13.011, "beta": 91.77}, "sites": [["Cs", "4e", 0.0296, 0.215, 0.1612], ["Cs", "4e", 0.256, 0.4962, 0.9038], ["Cs", "4e", 0.4225, 0.2073, 0.6834], ["P", "4e", 0.1487, 0.6957, 0.6213], ["P", "4e", 0.2364, 0.0485, 0.9838], ["P", "4e", 0.366, 0.666, 0.6089], ["O", "4e", 0.1336, 0.6049, 0.7178], ["O", "4e", 0.1498, 0.5719, 0.5247], ["O", "4e", 0.2375, 0.1966, 0.0468], ["O", "4e", 0.262, 0.734, 0.118], ["O", "4e", 0.3375, 0.5548, 0.5103], ["O", "4e", 0.3848, 0.5675, 0.7025], ["S", "4e", 0.0565, 0.6315, 0.0826], ["S", "4e", 0.218, 0.0612, 0.8343], ["S", "4e", 0.4681, 0.6804, 0.0668]], "relaxed_in": "r²SCAN", "starting_structure": "a measured one from the Crystallography Open Database"}, "values": {"sites": {"Cs1": {"Vzz_1e21_V_per_m2": 6.43, "asymmetry": 0.55, "isotope": "133Cs", "quadrupole_coupling_size_MHz": 0.533, "highest_NQR_line_MHz": 0.111}, "Cs2": {"Vzz_1e21_V_per_m2": -7.61, "asymmetry": 0.29, "isotope": "133Cs", "quadrupole_coupling_size_MHz": 0.631, "highest_NQR_line_MHz": 0.134}, "Cs3": {"Vzz_1e21_V_per_m2": -6.23, "asymmetry": 0.68, "isotope": "133Cs", "quadrupole_coupling_size_MHz": 0.516, "highest_NQR_line_MHz": 0.105}, "P1": {"Vzz_1e21_V_per_m2": -7.92, "asymmetry": 0.78}, "P2": {"Vzz_1e21_V_per_m2": -8.23, "asymmetry": 0.76}, "P3": {"Vzz_1e21_V_per_m2": -7.58, "asymmetry": 0.8}, "O1": {"Vzz_1e21_V_per_m2": 7.64, "asymmetry": 0.15, "Vzz_axis": "towards a neighbouring P", "isotope": "17O", "quadrupole_coupling_size_MHz": 4.73, "highest_NQR_line_MHz": 1.41}, "O2": {"Vzz_1e21_V_per_m2": 13.3, "asymmetry": 0.45, "Vzz_axis": "at 24° to its shortest bond (to P)", "isotope": "17O", "quadrupole_coupling_size_MHz": 8.25, "highest_NQR_line_MHz": 2.38}, "O3": {"Vzz_1e21_V_per_m2": 7.61, "asymmetry": 0.2, "Vzz_axis": "towards a neighbouring P", "isotope": "17O", "quadrupole_coupling_size_MHz": 4.71, "highest_NQR_line_MHz": 1.4}, "O4": {"Vzz_1e21_V_per_m2": 12.9, "asymmetry": 0.5, "Vzz_axis": "at 26° to its shortest bond (to P)", "isotope": "17O", "quadrupole_coupling_size_MHz": 8.0, "highest_NQR_line_MHz": 2.3}, "O5": {"Vzz_1e21_V_per_m2": 13.5, "asymmetry": 0.44, "Vzz_axis": "at 25° to its shortest bond (to P)", "isotope": "17O", "quadrupole_coupling_size_MHz": 8.33, "highest_NQR_line_MHz": 2.41}, "O6": {"Vzz_1e21_V_per_m2": 7.65, "asymmetry": 0.14, "Vzz_axis": "towards a neighbouring P", "isotope": "17O", "quadrupole_coupling_size_MHz": 4.73, "highest_NQR_line_MHz": 1.41}, "S1": {"Vzz_1e21_V_per_m2": 18.4, "asymmetry": 0.07, "isotope": "33S", "quadrupole_coupling_size_MHz": 30.8, "highest_NQR_line_MHz": 15.4}, "S2": {"Vzz_1e21_V_per_m2": 18.4, "asymmetry": 0.11, "isotope": "33S", "quadrupole_coupling_size_MHz": 30.9, "highest_NQR_line_MHz": 15.5}, "S3": {"Vzz_1e21_V_per_m2": 18.5, "asymmetry": 0.07, "isotope": "33S", "quadrupole_coupling_size_MHz": 31.0, "highest_NQR_line_MHz": 15.5}}}, "ground_state": {"method": "r²SCAN", "program": "dft", "energy_above_hull_meV_per_atom": 9, "magnetic_order": "none"}, "notes_on_the_results": {"notes": ["By Löwdin's projections, O2's p orbital along the axis of Vzz holds 1.46 electrons, and the two across it 1.80 each on average; O4's p orbital along the axis of Vzz holds 1.46 electrons, and the two across it 1.79 each on average; O5's p orbital along the axis of Vzz holds 1.46 electrons, and the two across it 1.80 each on average. These counts move charge from anions to cations, so they compare only between sites with like neighbours, and to about 0.03 electron. In our tests such counts followed large changes of a gradient, but not always those of about 10%."]}, "run_times": {"this_property": ["r²SCAN single point with electric field gradients (60 atoms, 24 k-points): 35 s on 16 vCPUs (AMD EPYC).", "r²SCAN single point (60 atoms, 24 k-points): 60 s on 16 vCPUs (AMD EPYC).", "Together these used 25 vCPU-minutes."]}}